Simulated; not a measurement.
{"formula": "TiCu4ZnAl2", "space_group": "I4_1/amd", "property": "optical response and colour of a metal", "method": {"name": "r²SCAN", "program": "dft", "known_error": "In our tests on 21 metals, its reflectance near 633 nm missed the measured one by 4 percentage points in the median, but by 19 to 28 in copper, TiN and AuAl₂, and in an earlier test by 38 in VN."}, "notes": ["The spectrum is that of independent particles, without local fields or spin–orbit coupling. The free electrons' damping isn't calculated, but taken as 0.1 eV. The transitions between bands are smeared by 0.1 eV, and their lifetimes, which would smooth peaks and dips, are left out.", "A reflectance is a flat surface's at normal incidence, and the colour is that of its mirror reflection in daylight. They and ε are means over polarisations. The film is free-standing and has that mean ε, and the sunlight is AM1.5G. The sphere is far smaller than the wavelength, and a value for a range is a mean over photon energy.", "r²SCAN puts the filled d bands of Cu too high, so any transitions from them begin too low, in a true metal by some tenths of an eV.", "The lowest plasmon is taken as the first energy at which ε₁ rises through zero with an ε₂ under 2, or under 5 if that zero is sharp. The strongest peak of energy loss can lie far higher. Over 8 eV ε₁ often grazes zero, so the plasmon can be many eV wide, and another zero could have counted. Its energy hasn't been tested against measurement."], "values": {"unscreened_plasma_energy_of_free_electrons_eV": 3.43, "least_unscreened_plasma_energy_over_polarisations_eV": 2.69, "polarisation_of_plasmon_and_onset": "across c", "lowest_plasmon_eV": 15.31, "interband_onset_eV": null, "reflectance_percent": {"450 nm": 56, "550 nm": 54, "633 nm": 56, "650 nm": 56}, "permittivity_at_633_nm": {"ε1": 2.6, "ε2": 23}, "interband_ε2": {"0.5 eV": 58, "0.75 eV": 49, "1 eV": 46, "1.25 eV": 39, "1.5 eV": 27, "2 eV": 22, "3 eV": 16, "5 eV": 9.6}, "colour_CIELAB": {"L*": 79, "a*": 1, "b*": -1, "C*": 1}, "sunlight_absorbed_by_an_opaque_piece_percent": 41, "daylight_through_a_10_nm_film_percent": 20, "width_of_hyperbolic_range_eV": 0.0, "absorption_of_a_small_sphere_in_water_um2_per_um3": {"400 to 700 nm": 13, "700 to 1350 nm": 4.2}, "mean_interband_ε2_from_800_to_2500_nm": 43}, "structure": {"origin_choice": 2, "cell": {"a": 5.861, "c": 12.237}, "sites": [["Ti", "4a", 0, 0.75, 0.125], ["Cu", "16f", 0.2525, 0, 0], ["Zn", "4b", 0, 0.25, 0.375], ["Al", "8e", 0, 0.25, 0.1228]], "relaxed_in": "r²SCAN", "starting_structure": "a calculated one from the Open Quantum Materials Database"}, "ground_state": {"method": "r²SCAN", "program": "dft", "energy_above_hull_meV_per_atom": 65, "magnetic_order": "none"}, "notes_on_the_results": {"notes": ["The free electrons' plasma energy is 3.43 eV (3.8 across c and 2.7 along c). The plasmon is given for light polarised across c, where the crystal conducts best. That polarisation's ε₁ first rises through zero at 0.50 eV, but with an ε₂ of 64 that is too damped to count as a plasmon. The lowest zero that is sharp, or has little loss, is the plasmon at 15.31 eV.", "For light polarised across c, the ε₂ of the transitions between bands is already over 1 at 0.3 eV, the lowest energy that is looked at, so no onset is given. A clear window, in which it stays under 1 just above the plasmon, is looked for only where the plasmon lies under 5 eV.", "At 633 nm, by axis, ε is −2.9 + 20i across c and 14 + 28i along c. Depending on the polarisation, it reflects 57% across c and 55% along c, a contrast of 2 points.", "The absorption of a small sphere of it in water has no strong, clear peak between 0.5 and 5 eV, but rises to 56 μm² per μm³ by 5 eV. The sphere's plasmon needs ε₁ near −3.5 and a small ε₂.", "From 1.07 eV to 2.11 eV, ε₁ is negative for one polarisation and positive for another, and that is the widest of several such stretches. But to count as hyperbolic it has to be larger in size than ε₂ in both, and no such range is 0.05 eV wide. Within that stretch it comes nearest at 1.52 eV, where ε is −9.6 + 30i across c and 6.4 + 20i along c."]}, "run_times": {"this_property": ["r²SCAN single point with independent-particle optics (16 atoms, 288 k-points, 144-point k-mesh for the optics, 187 bands, k·p interpolation between the k-points): 3.2 min on 4 vCPUs (Intel Xeon)."]}}